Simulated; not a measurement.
{"formula": "Ag2CdSnSe4", "space_group": "I-42m", "property": "effective masses", "method": {"name": "r²SCAN+rVV10 without spin–orbit coupling or phonons, as the bare bands' conductivity masses, averaged over each edge's carriers at 300 K", "program": "The DFT code and BoltzTraP2 26.3.1"}, "notes": ["A carrier's mass is the harmonic mean over directions.", "The distance to the next band is the least at one k-point, among the states within 0.1 eV of the edge.", "A density-of-states mass gives the effective density of states at 300 K, and can lie under the conductivity mass where a band isn't parabolic.", "Spin–orbit coupling on its heavy atoms can change the masses markedly.", "Spin–orbit coupling splits a degenerate valence top, and can make the holes' density-of-states mass lighter.", "The remaining notes are on the crystal's structure and ground state.", "The ground state's two gaps alone don't show whether spin–orbit coupling has inverted the bands.", "r²SCAN+rVV10 puts Cu's and Ag's filled d levels too high, so such a compound's gap is typically 0.6 to 1.1 eV too narrow, and can close."], "caution": "Some of these results are doubtful; see the notes after them.", "structure": {"cell": {"a": 5.971, "c": 12.358}, "sites": [["Ag", "4d", 0, 0.5, 0.25], ["Cd", "2a", 0, 0, 0], ["Sn", "2b", 0, 0, 0.5], ["Se", "8i", 0.2422, 0.2422, 0.3759]], "relaxed_in": "r²SCAN+rVV10", "starting_structure": "a calculated one from the Open Quantum Materials Database"}, "values": {"electron_mass_mₑ": 0.053, "electron_masses_by_direction_mₑ": {"in the ab plane": 0.046, "along c": 0.078}, "electron_density_of_states_mass_mₑ": 0.044, "effective_density_of_conduction_states_at_300_K_per_cm3": 2.3e+17, "conduction_bottom_at": "Γ", "distance_to_the_next_conduction_band_eV": 2.25, "hole_mass_mₑ": 0.65, "hole_masses_by_direction_mₑ": {"in the ab plane": 0.62, "along c": 0.72}, "hole_density_of_states_mass_mₑ": 1.4, "effective_density_of_valence_states_at_300_K_per_cm3": 4e+19, "valence_top_at": "Γ", "distance_to_the_next_valence_band_eV": 0.0}, "ground_state": {"method": "r²SCAN+rVV10", "program": "dft", "energy_above_hull_meV_per_atom": 14, "magnetic_order": "none"}, "notes_on_the_results": {"notes": ["Two bands meet at the valence top.", "The gap of these bands, 0.14 eV, is well under HSE06's with spin–orbit coupling, 0.62, so a light band's mass is probably too light.", "The remaining notes are on the crystal's structure and ground state.", "Learned potentials relaxed some other structures of this formula and put them higher, and DFT didn't calculate them, so one may still be lower."], "on_the_method": {"known_error": "These bands' gap is far from HSE06's, which our tests don't cover, and a light band's mass can then be off by a factor of two or more."}}, "run_times": {"this_property": ["r²SCAN+rVV10 single point with band energies (8 atoms, 147 k-points, bands at 30 k-points): 25 s on 4 vCPUs (AMD EPYC).", "r²SCAN+rVV10 single point with band energies, 5 runs (8 atoms, 147 k-points): from 15 s (bands at 145 k-points) to 42 s (bands at 252 k-points) on 16 vCPUs, summing to 2.2 min.", "BoltzTraP2, band interpolation and Boltzmann transport (8 atoms, 4 bands, 629 irreducible k-points): 17 s on 4 vCPUs (AMD EPYC).", "Together these used 38 vCPU-minutes."]}}